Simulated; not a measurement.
{"formula": "C17H14N2O", "space_group": "P-1", "property": "orbital make-up of the electronic states", "method": {"name": "r²SCAN+rVV10, with Löwdin's projections of the states", "program": "our DFT code", "known_error": "In our tests on 61 crystals, our DFT code and VASP agreed within 0.05 eV on a centre and 1 point on a share nine times in ten, but another choice of orbitals often changes a share by 10 to 60% of itself, and typically moves a centre by 0.1 eV, or by 0.3 for an early metal's d and 0.7 for a metal's p."}, "notes": ["Our DFT code projects the states on free atoms' orbitals, made orthogonal by Löwdin's method, and our own script averages over energy, so counts and shares are approximate.", "A shell's centre is the mean energy of the middle 80% of its filled states, over all its element's atoms, and its marks are the means around their 10% and 90% points. Its count includes its share of the bonds, so a formally empty shell has one too.", "What a shell has below the lowest energy that is counted, as in the 2s bands of N, O and F, is left out, so its count can be short.", "Energies are from the valence-band top, and states are counted down to −12 eV. A shell may have gaps between its marks, so its centre is a mean and needn't be a level. Weight in a distant band can pull a mark far out, and the centre too.", "The shares of the highest filled and the lowest empty state are means over any states that are degenerate with them. Those within 0.3 eV can differ, since a flatter band nearby can outweigh that state.", "The rest of the states lies in shells that aren't named, such as most elements' outer s, or in no orbital, as between the atoms.", "The remaining notes are on the crystal's structure and ground state.", "In a crystal of molecules, the gap in r²SCAN+rVV10 was typically 35 to 45% narrower than by G₀W₀ in our tests."], "values": {"filled_shells": {"C 2p": {"electrons_per_atom": 2.8, "centre_eV": -5.1, "lower_mark_eV": -9.5, "upper_mark_eV": -1.2}, "H 1s": {"electrons_per_atom": 0.7, "centre_eV": -5.76, "lower_mark_eV": -9.7, "upper_mark_eV": -3.2}, "O 2p": {"electrons_per_atom": 4.2, "centre_eV": -4.7, "lower_mark_eV": -8.2, "upper_mark_eV": -1.2}, "N 2p": {"electrons_per_atom": 3.4, "centre_eV": -4.58, "lower_mark_eV": -9.4, "upper_mark_eV": -1.5}}, "shares_within_0.3_eV_of_the_valence_band_top_percent": {"C 2p": 71, "N 2p": 19, "O 2p": 8, "H 1s": 1, "the rest": 1}, "shares_within_0.3_eV_of_the_conduction_band_bottom_percent": {"C 2p": 80, "N 2p": 11, "H 1s": 5, "O 2p": 1, "the rest": 4}, "shares_of_the_highest_filled_state_percent": {"C 2p": 72, "N 2p": 19, "O 2p": 6, "H 1s": 2, "the rest": 1}, "shares_of_the_lowest_empty_state_percent": {"C 2p": 83, "N 2p": 8, "H 1s": 4, "O 2p": 1, "the rest": 5}}, "structure": {"cell": {"a": 7.586, "b": 9.4, "c": 9.575, "alpha": 94.69, "beta": 96.58, "gamma": 106.46}, "sites": [["C", "2i", 0.0107, 0.4332, 0.2062], ["C", "2i", 0.0397, 0.5392, 0.323], ["C", "2i", 0.071, 0.3061, 0.0141], ["C", "2i", 0.1022, 0.7717, 0.9548], ["C", "2i", 0.1448, 0.4377, 0.1148], ["C", "2i", 0.1419, 0.2025, 0.4749], ["C", "2i", 0.1574, 0.2592, 0.9053], ["C", "2i", 0.2072, 0.6524, 0.347], ["C", "2i", 0.2354, 0.9092, 0.0334], ["C", "2i", 0.2954, 0.7423, 0.7677], ["C", "2i", 0.3103, 0.5543, 0.1388], ["C", "2i", 0.3424, 0.8848, 0.7243], ["C", "2i", 0.3407, 0.66, 0.2557], ["C", "2i", 0.3999, 0.6464, 0.7384], ["C", "2i", 0.3988, 0.1648, 0.3741], ["C", "2i", 0.4483, 0.3086, 0.3338], ["C", "2i", 0.4955, 0.9309, 0.6556], ["H", "2i", 0.0639, 0.4672, 0.6069], ["H", "2i", 0.0341, 0.1384, 0.53], ["H", "2i", 0.0798, 0.2344, 0.3781], ["H", "2i", 0.1939, 0.9298, 0.1365], ["H", "2i", 0.2255, 0.3024, 0.5449], ["H", "2i", 0.2351, 0.736, 0.4382], ["H", "2i", 0.2429, 1.0075, 0.978], ["H", "2i", 0.2605, 0.96, 0.7436], ["H", "2i", 0.375, 0.8969, 0.0501], ["H", "2i", 0.3633, 0.5355, 0.7718], ["H", "2i", 0.37, 0.3857, 0.3558], ["H", "2i", 0.4152, 0.5615, 0.0694], ["H", "2i", 0.4715, 0.748, 0.2763], ["H", "2i", 0.4649, 0.9585, 0.3772], ["O", "2i", 0.2523, 0.1077, 0.4422], ["N", "2i", 0.1382, 0.6946, 0.8389], ["N", "2i", 0.2322, 0.2189, 0.8176]], "relaxed_in": "r²SCAN+rVV10", "starting_structure": "a measured one from the Crystallography Open Database"}, "ground_state": {"method": "r²SCAN+rVV10", "program": "our DFT code", "energy_above_hull_meV_per_atom": 205, "magnetic_order": "none"}, "run_times": {"this_property": ["Our DFT code, r²SCAN+rVV10 single point with density of states (68 atoms, 36 k-points, 336-point k-mesh for the density of states): 5.1 min on 16 vCPUs (Intel Xeon)."]}}